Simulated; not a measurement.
{"formula": "Tb5Ni2In4", "space_group": "Pbam", "property": "electric field gradients and quadrupole couplings", "method": {"name": "r²SCAN", "program": "our DFT code", "known_error": "In our tests on 74 crystals, 83 quadrupole couplings of various elements lay typically 10% from the measured ones, and within 25% four times in five, though small ones can be far off."}, "notes": ["The gradients are for atoms at rest. Vzz is the tensor's principal value of largest size. A coupling is the size of eQVzz/h, for the isotope's tabulated quadrupole moment Q (Stone, IAEA, INDC(NDS)-0833, 2021). A site's number counts its element's sites in the structure's order.", "Spin–orbit coupling is left out, which can move the gradients at and beside In. In our tests it moved some heavy elements' by next to nothing, and Bi's in Bi₂Se₃ by over half.", "The gradient at Ni is less sure than the known error says. In our repeats of gradients over 0.3 × 10²¹ V/m² that passed our other checks, our DFT code's and VASP's sizes differed by over a quarter at 17 of 48 sites of Ni and 12 of 44 of Ir, against 4% of all others.", "In our tests on five metals of lanthanides with 4f in the core, each relaxed in both codes, our DFT code's and VASP's gradients at atoms other than the lanthanide and Pt differed by up to a quarter, and small ones and their asymmetries by more.", "Any hyperfine field from the 4f moments of Tb is left out.", "The remaining notes are on the crystal's structure and ground state.", "Tb is calculated as trivalent, with its 4f electrons held in the core, so their moment and levels are left out. Its PAW file is pslibrary's, regenerated with an added f projector that was set by agreement with VASP."], "caution": "Some of these results are doubtful; see the notes after them.", "values": {"sites": {"Tb1": {"Vzz_1e21_V_per_m2": null}, "Tb2": {"Vzz_1e21_V_per_m2": null}, "Tb3": {"Vzz_1e21_V_per_m2": null}, "Ni": {"Vzz_1e21_V_per_m2": 6.26, "asymmetry": 0.39, "isotope": "61Ni", "quadrupole_coupling_size_MHz": 24.5, "highest_NQR_line_MHz": 12.6}, "In1": {"Vzz_1e21_V_per_m2": -10.1, "asymmetry": 0.42, "Vzz_axis": "towards a neighbouring Ni", "isotope": "115In", "quadrupole_coupling_size_MHz": 189, "highest_NQR_line_MHz": 31.1}, "In2": {"Vzz_1e21_V_per_m2": -9.73, "asymmetry": 0.43, "Vzz_axis": "towards a neighbouring Ni", "isotope": "115In", "quadrupole_coupling_size_MHz": 182, "highest_NQR_line_MHz": 29.8}}}, "structure": {"cell": {"a": 7.952, "b": 17.916, "c": 3.603}, "sites": [["Tb", "2a", 0, 0, 0], ["Tb", "4g", 0.116, 0.4127, 0], ["Tb", "4g", 0.2456, 0.2225, 0], ["Ni", "4h", 0.0232, 0.3046, 0.5], ["In", "4h", 0.0706, 0.8479, 0.5], ["In", "4h", 0.2077, 0.5709, 0.5]], "relaxed_in": "r²SCAN", "starting_structure": "a calculated one from the Materials Project"}, "ground_state": {"method": "r²SCAN", "program": "our DFT code", "energy_above_hull_meV_per_atom": 3, "magnetic_order_without_4f_moments": "none"}, "notes_on_the_results": {"notes": ["In 10²¹ V/m², Vzz comes out as +6.8 (asymmetry 0.55) at Tb1, −2.82 (asymmetry 0.84) at Tb2 and +9.41 (asymmetry 0.25) at Tb3. That isn't given as a value, since the 4f electrons are frozen as a round shell, which leaves out their own gradient.", "By Löwdin's projections, In1's p orbital along the axis of Vzz holds 0.92 electrons, and the two across it 0.76 each on average; In2's p orbital along the axis of Vzz holds 0.90 electrons, and the two across it 0.75 each on average. These counts move charge from anions to cations, so they compare only between sites with like neighbours, and to about 0.03 electron. In our tests an imbalance of under 0.2 electron followed the gradient poorly.", "At Ni, a coarser mesh of k-points may change the gradient by up to a quarter, or by 0.04 × 10²¹ V/m² where it is small.", "Where the asymmetry is near 1, Vzz's sign and axis say little."]}, "run_times": {"this_property": ["Our DFT code, r²SCAN single point with electric field gradients, 2 runs (22 atoms): 30 s (180 k-points) and 46 s (360 k-points) on 16 vCPUs (AMD EPYC).", "Our DFT code, r²SCAN single point (22 atoms, 180 k-points): 60 s on 16 vCPUs (Intel Xeon).", "Together these used 36 vCPU-minutes."]}}